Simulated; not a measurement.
{"property": "formation energy and charge levels of a defect in a 2D semiconductor or insulator", "host": "monolayer MoSe₂ (2H)", "formula": "MoSe2", "defect": "Ni on a site of Mo beside O on a site of Se", "symbol": "Ni_Mo–O_Se", "series": ["Atoms on a site of Mo, beside O on a site of Se, in monolayer MoSe₂, with what is put in changing", "Monolayers with Ni on the site of a cation beside O on the site of an anion, with the host changing"], "method": "Plane-wave PAW DFT in our DFT code, on a free-standing monolayer that repeats only in its plane, with no symmetry and no vibrations. r²SCAN+rVV10 made 109 rough relaxations in a cell of 48 sites at one k-point, from different sites, remade bonds, random moves and net spins, and from the lowest neutral shapes among 120 relaxations in a learned potential. The search had no starts from the learned potential PET-MAD. In 3,051 other cases its starts gave a neutral form over 0.1 eV (4% of a typical gap) below the other first starts' in 1.0%, and such a form of another defect in 2.4%. That test covered only neutral states. r²SCAN+rVV10 relaxed the lowest few at each charge in the main cell of 108 sites at Γ, and HSE06, which has no dispersion here, relaxed the lowest few of those, and each charge's shape at the next. r²SCAN+rVV10 also tried HSE06's lowest. rev-vdW-DF2 relaxed only r²SCAN+rVV10's lowest, or failing that HSE06's. Each of these three functionals has its own lattice, which is held. Forces were brought under 0.025 eV/Å. The charges from −2 to +2 were tried. The screened hybrid is a single point on HSE06's structure. It is r²SCAN with a share of exact exchange that follows the sheet's calculated screening, from 6% at short range to 100% at long range. Spin–orbit coupling is only in the values that name it, which are single points with any moment along the normal. Each listed charge's lowest state in the main cell was tested by our DFT code's search for lower electronic states. A charged cell is corrected to a lone defect by our own form of the dielectric-slab correction (after Komsa and others, Phys. Rev. X 4, 031044), with r²SCAN+rVV10's static polarisabilities and the far atoms' potentials.", "lab_check_and_known_error": "This kind missed its lab check for levels, sites and ionisation energies, and passed it for the type of doping. The levels were measured by tunnelling in Mo and W dichalcogenides on substrates, while these sheets are free, and are themselves uncertain by 0.1 to 0.35 eV. With spin–orbit shifts added, HSE06's one-electron levels missed 21 measured depths by 0.30 eV on average (14% of the gap, against a mark of 10%), mostly by being shallower, and ordered 87% of clearly different pairs rightly. Its charge transition levels missed 12 by 0.29 eV (15%), the screened hybrid's by 0.27 (14%), and both ordered only 55% rightly. HSE06 had the measured type of doping in 24 of 26 cases, and the site, shape or spin in 10 of 14, some of them measured on thicker crystals, and two hosts' ionisation energies missed by 3% on average. Before doubtful measurements were set aside those were 25 of 29, 10 of 15 and, for three hosts, 6%. No formation energy was checked against a measurement. In r²SCAN+rVV10, and mostly in Mo and W dichalcogenides, a cell about twice as large moved formation energies and levels by 0.02 eV on average (under 1% of the mean energy or gap), though a shallow carrier's can move by 0.2. In that functional VASP repeated 49 formation energies to 0.02 eV on average (0.7% of their mean size), and 99 levels to under 0.01 eV (0.3% of the gap). In 59 cases from across this kind, a search with three times the starts found an HSE06 state that was over 0.1 eV lower (4% of a typical gap) at 10 of 195 charges, by up to 0.85 eV, though at none in a Mo or W dichalcogenide.", "definitions": "A defect counts as named while its guests stay near their sites and no other atom leaves its own by most of a bond. Other defects of the same atoms, such as swaps, weren't searched in full. Charge transition levels are thermodynamic, between the lowest shapes and spins found at each charge, and include the weakly screened energy of charging a sheet in vacuum. Of the band gaps, only the screened hybrid's and G₀W₀'s have that energy too, so a level just beyond another method's edge (a negative depth) can be inside a free sheet's gap. The screened hybrid's depths can be a few tenths of an eV too large, as its gap is mostly wider than G₀W₀'s and lacks spin–orbit coupling. A substrate or a dielectric would narrow the gap, and make donors and acceptors shallower. A carrier spreads over the cell if its mean weight on the outer half of the atoms is over 60% of that on all. A charge that is only such a carrier isn't counted, and a method that doesn't hold a charge has no value for its levels. A defect that is positive at mid-gap acts as a donor, and one that is negative as an acceptor, while a neutral one may still be a deep trap. There two charges are given where a level lies within 0.1 eV, and a neutral defect's spread carrier counts as given up. The screening length is 2π times the in-plane polarisability. One-electron levels are Kohn–Sham eigenvalues above that method's valence band, aligned by the far atoms with no charge correction. They're among the ten bands on either side of the last filled one, less those that spread over the cell. Without spin or spin–orbit coupling each holds two electrons. HSE06's solid reservoirs have r²SCAN+rVV10's cells, which are scaled to its own minimum unless they hold layers, chains or molecules. In a limit that is rich in one of the host's elements, the monolayer sets the other's, and no further compound is considered. A method in which the monolayer is unstable against its elements has no such limits. Heights count from the bent sheet, and nearest atoms are in Å from the defect's middle, with z along the normal. Moments are Hirshfeld's. A small v is a vacancy.", "notes": ["The functionals differ over magnetic metals, and HSE06 suits them least, so formation energies from metallic Ni are less sure, though the levels don't rest on that. In HSE06, r²SCAN+rVV10 and rev-vdW-DF2 that metal has 0.9, 0.7 and 0.6 μB, and a cohesion of 3.4, 4.8 and 4.9 eV an atom.", "Ni_Mo–O_Se(0) has another spin within 0.05 eV in HSE06, so its spin is undecided.", "Ni_Mo–O_Se(0) has opposed moments in HSE06, which favours them, so it may be a broken-symmetry stand-in for the true spin state. Its largest moment is 0.5 μB there, and 0.4 in r²SCAN+rVV10.", "Ni_Mo–O_Se(-1) is counted, in r²SCAN+rVV10 and the runs that start from it, with another shape. There: One Ni lies 0.26 Å along the normal and 0.58 Å sideways from a site of Mo, with 5 Se at 2.33 (×4) and 2.59 Å and 2 Mo at 2.88 Å. One O lies 0.57 Å inwards and 0.30 Å sideways from a site of Se, with 2 Mo at 1.96 Å. The two sites are 2.52 Å apart. The Ni and the O are 3.12 Å apart.", "Ni_Mo–O_Se(-1) has another spin within 0.05 eV in HSE06, so its spin is undecided.", "Ni_Mo–O_Se(-1) has opposed moments in HSE06, which favours them, so it may be a broken-symmetry stand-in for the true spin state. Its largest moment is 0.5 μB there, and 0.5 in r²SCAN+rVV10.", "Ni_Mo–O_Se(-2) has opposed moments in HSE06, which favours them, so it may be a broken-symmetry stand-in for the true spin state. Its largest moment is 0.7 μB there, and 0.5 in r²SCAN+rVV10.", "In HSE06 the level to the charge +2 lies well inside the valence band, and isn't listed.", "In the screened hybrid the charge -2 is stable over less than 0.15 eV, which is within the method's error."], "host_values": {"lattice_constants_Å": {"HSE06": [3.281], "r²SCAN+rVV10": [3.304], "rev-vdW-DF2": [3.304]}, "bonds_in_HSE06_Å": {"Mo–Se": [2.51]}, "band_gap_eV": {"HSE06": 1.98, "screened hybrid": 2.44, "r²SCAN+rVV10": 1.57, "rev-vdW-DF2": 1.49, "r²SCAN+rVV10 with spin–orbit coupling": 1.46, "G₀W₀ from r²SCAN, on HSE06's structure": 2.18}, "valence_band_from_the_vacuum_eV": {"HSE06": -5.72, "screened hybrid": -5.99, "r²SCAN+rVV10": -5.58, "rev-vdW-DF2": -5.53, "r²SCAN+rVV10 with spin–orbit coupling": -5.48}, "static_screening_length_in_r²SCAN+rVV10_Å": 49.5, "carriers_trapped_by_the_perfect_sheet": {"about": "In the same cells and methods, the sheet with no defect was searched for a pair of holes or of electrons that traps itself, from joined atoms and broken bonds, and in HSE06 for a single carrier, from a few distortions. A positive depth means that they are lower trapped than in the band, and a negative one that the state is metastable. No barrier to trapping was calculated, and none of this was checked against a measurement.", "states": [{"carriers": "an electron", "structure_in_HSE06": "No bond is made or broken. The largest moment is 0.53 μB, on Mo.", "transition": "(0/-1)", "below_the_conduction_band_eV": {"HSE06": -0.29, "screened hybrid": -0.07}}]}, "formation_energy_eV_per_formula_unit": {"HSE06": -2.31, "r²SCAN+rVV10": -2.05, "rev-vdW-DF2": -1.85}}, "formation_energy_when_neutral_eV": {"from fcc Ni, O₂ gas, bcc Mo and solid Se (P3_121)": {"HSE06": 2.65, "r²SCAN+rVV10": 2.03, "rev-vdW-DF2": 1.84}, "on the two limits": "They are lower bounds, since a guest's own compounds with the host's elements may form first, which can raise them by several eV.", "Mo-rich, with Ni from fcc Ni and O from O₂ gas": {"HSE06": 1.49, "r²SCAN+rVV10": 1.01, "rev-vdW-DF2": 0.91}, "Se-rich, with Ni from fcc Ni and O from O₂ gas": {"HSE06": 0.34, "r²SCAN+rVV10": -0.01, "rev-vdW-DF2": -0.01}}, "energy_to_part_it_into_its_two_neutral_defects_eV": {"HSE06": 0.22, "r²SCAN+rVV10": 0.18, "rev-vdW-DF2": 0.2}, "charge_with_the_Fermi_level_at_mid_gap": {"HSE06": "0", "screened hybrid": "0", "r²SCAN+rVV10": "0", "rev-vdW-DF2": "0"}, "charges_stable_within_the_gap": {"HSE06": [1, 0, -1], "screened hybrid": [1, 0, -1, -2]}, "charge_transition_levels": [{"transition": "(+1/0)", "from_the_vacuum_eV": {"HSE06": -5.43, "screened hybrid": -5.42, "r²SCAN+rVV10": -5.43, "rev-vdW-DF2": -5.41, "r²SCAN+rVV10 with spin–orbit coupling": -5.42}, "above_the_valence_band_eV": {"HSE06": 0.29, "screened hybrid": 0.56, "r²SCAN+rVV10": 0.15, "rev-vdW-DF2": 0.13, "r²SCAN+rVV10 with spin–orbit coupling": 0.06}, "below_the_conduction_band_eV": {"HSE06": 1.69, "screened hybrid": 1.87, "r²SCAN+rVV10": 1.42, "rev-vdW-DF2": 1.37, "r²SCAN+rVV10 with spin–orbit coupling": 1.4}}, {"transition": "(0/-1)", "caution": "Some of these results are doubtful; see the notes after them.", "from_the_vacuum_eV": {"HSE06": -4.53, "screened hybrid": -4.44, "r²SCAN+rVV10": -4.47, "rev-vdW-DF2": -4.48, "r²SCAN+rVV10 with spin–orbit coupling": -4.47}, "above_the_valence_band_eV": {"HSE06": 1.19, "screened hybrid": 1.54, "r²SCAN+rVV10": 1.11, "rev-vdW-DF2": 1.05, "r²SCAN+rVV10 with spin–orbit coupling": 1.01}, "below_the_conduction_band_eV": {"HSE06": 0.78, "screened hybrid": 0.89, "r²SCAN+rVV10": 0.46, "rev-vdW-DF2": 0.44, "r²SCAN+rVV10 with spin–orbit coupling": 0.45}, "notes_on_the_results": {"caution": ["At the charge -1, r²SCAN+rVV10 has another shape or spin than HSE06, and rev-vdW-DF2 starts from that."]}}, {"transition": "(-1/-2)", "caution": "Some of these results are doubtful; see the notes after them.", "from_the_vacuum_eV": {"HSE06": -3.67, "screened hybrid": -3.65, "r²SCAN+rVV10": -3.67, "rev-vdW-DF2": -3.67, "r²SCAN+rVV10 with spin–orbit coupling": -3.66}, "above_the_valence_band_eV": {"HSE06": 2.05, "screened hybrid": 2.33, "r²SCAN+rVV10": 1.91, "rev-vdW-DF2": 1.87, "r²SCAN+rVV10 with spin–orbit coupling": 1.82}, "below_the_conduction_band_eV": {"HSE06": -0.07, "screened hybrid": 0.1, "r²SCAN+rVV10": -0.34, "rev-vdW-DF2": -0.37, "r²SCAN+rVV10 with spin–orbit coupling": -0.35}, "notes_on_the_results": {"caution": ["In the screened hybrid the perfect sheet's own level for trapped electrons is deeper than this one or within 0.2 eV of it, so in this step the defect holds them little better, if at all. At the charge -1, r²SCAN+rVV10 has another shape or spin than HSE06, and rev-vdW-DF2 starts from that."]}}], "agreement_of_the_methods": "HSE06, r²SCAN+rVV10 and rev-vdW-DF2 agree on the sign of the formation energy from the elements, and span 0.81 eV, or 31% of the largest. HSE06, screened hybrid, r²SCAN+rVV10 and rev-vdW-DF2 agree on its charge at mid-gap. From the vacuum, the 4 functionals' (+1/0) levels span 0.02 eV, or 1% of HSE06's gap. From the vacuum, the 4 functionals' (0/-1) levels span 0.09 eV, or 5% of HSE06's gap. From the vacuum, the 4 functionals' (-1/-2) levels span 0.02 eV, or 1% of HSE06's gap.", "states": [{"charge": 1, "method": "HSE06", "net_spin_μB": 1, "structure": "One Ni lies 0.24 Å along the normal and 0.49 Å sideways from a site of Mo, with 5 Se at 2.30, 2.32, 2.36 (×2) and 2.59 Å and 3 Mo at 2.90, 2.94 and 3.28 Å. One O lies 0.54 Å inwards and 0.36 Å sideways from a site of Se, with 2 Mo at 1.90 and 1.99 Å. The two sites are 2.52 Å apart. The Ni and the O are 3.08 Å apart.", "largest_moments_μB": ["Mo 0.48", "Mo 0.38", "Mo 0.10", "Ni 0.08", "Mo -0.06"], "Bader_charges_e": ["Ni +0.34", "O -1.02"], "one_electron_levels_in_the_gap_eV": {"HSE06": ["0.08: up, filled, 69% on Mo, 28% on Se", "0.95: up, empty, 61% on Mo, 30% on Se, 5% on Ni", "1.10: up, empty, 47% on Mo, 36% on Se, 15% on Ni", "1.66: up, empty, 43% on Se, 35% on Mo, 21% on Ni", "1.83: up, empty, 54% on Mo, 34% on Se, 11% on Ni", "0.98: down, empty, 63% on Mo, 30% on Se, 5% on Ni", "1.14: down, empty, 47% on Mo, 39% on Se, 14% on Ni", "1.30: down, empty, 61% on Mo, 28% on Se, 8% on Ni", "1.80: down, empty, 53% on Se, 30% on Ni, 16% on Mo"], "r²SCAN+rVV10 with spin–orbit coupling": ["0.06: filled", "0.49 (×2): empty", "0.66 (×2): empty", "0.75: empty", "0.97: empty", "1.04: empty", "1.30: empty"]}, "charge_correction_eV": 0.69, "nearest_atoms": ["Ni -0.04 -1.37 -0.30", "O 0.04 1.37 1.10", "Mo -1.41 2.00 0.06", "Mo 1.59 2.00 0.02", "Se 1.53 -1.73 1.42", "Se -1.72 -1.93 -1.77", "Se 1.70 -1.86 -1.75", "Se -1.54 -1.81 1.46", "Se 0.06 0.84 -1.64", "Mo -1.65 -3.78 -0.10", "Mo 1.69 -3.74 -0.10", "Se 1.67 3.87 1.68", "Se -1.58 3.88 1.69", "Se -3.13 0.99 1.64", "Se 3.25 1.01 1.64", "Mo -3.28 -0.92 -0.05", "Mo 3.35 -0.85 -0.06", "Mo 0.04 4.81 0.01", "Se 0.03 -4.72 -1.74", "Se 0.03 -4.66 1.56"], "next_states_found": [{"higher_by_eV": {"HSE06": 0.43}, "net_spin_μB": 3, "structure": "One Ni lies 0.16 Å along the normal and 0.56 Å sideways from a site of Mo, with 1 O at 1.96 Å, 4 Se at 2.32, 2.36, 2.39 and 2.70 Å and 3 Mo at 2.73, 2.94 and 3.14 Å. From it, that site's other neighbours are 1 Se at 2.93 Å. One O lies 0.74 Å inwards and 0.10 Å sideways from a site of Se, with 1 Ni at 1.96 Å and 2 Mo at 2.00 and 2.03 Å. The two sites are 2.51 Å apart. The Ni and the O are 1.95 Å apart."}, {"higher_by_eV": {"HSE06": 0.45}, "net_spin_μB": 3, "structure": "One Ni lies 0.24 Å along the normal and 0.52 Å sideways from a site of Mo, with 5 Se at 2.31 (×2), 2.35 (×2) and 2.54 Å and 2 Mo at 2.90 Å. One O lies 0.57 Å inwards and 0.39 Å sideways from a site of Se, with 2 Mo at 1.93 Å. The two sites are 2.51 Å apart. The Ni and the O are 3.12 Å apart."}]}, {"charge": 0, "method": "HSE06", "net_spin_μB": 0, "structure": "One Ni lies 0.24 Å along the normal and 0.54 Å sideways from a site of Mo, with 5 Se at 2.31 (×2), 2.34 (×2) and 2.59 Å and 2 Mo at 2.89 Å. One O lies 0.55 Å inwards and 0.32 Å sideways from a site of Se, with 2 Mo at 1.95 Å. The two sites are 2.52 Å apart. The Ni and the O are 3.09 Å apart.", "largest_moments_μB": ["Mo 0.46", "Mo -0.45", "Mo -0.38", "Mo 0.37", "Mo 0.05", "Mo -0.05"], "Bader_charges_e": ["Ni +0.36", "O -1.04"], "one_electron_levels_in_the_gap_eV": {"HSE06": ["0.27: up, filled, 63% on Mo, 30% on Se", "1.29: up, empty, 51% on Mo, 37% on Se, 11% on Ni", "1.41: up, empty, 59% on Mo, 29% on Se, 9% on Ni", "1.89: up, empty, 62% on Mo, 28% on Se, 9% on Ni", "0.27: down, filled, 63% on Mo, 30% on Se", "1.29: down, empty, 51% on Mo, 37% on Se, 11% on Ni", "1.41: down, empty, 59% on Mo, 29% on Se, 9% on Ni", "1.89: down, empty, 62% on Mo, 28% on Se, 9% on Ni"], "r²SCAN+rVV10 with spin–orbit coupling": ["0.26 (×2): filled", "0.83 (×2): empty", "0.89 (×2): empty", "1.23 (×2): empty"]}, "nearest_atoms": ["Ni 0.00 -1.38 -0.30", "O 0.00 1.38 1.08", "Mo 1.51 2.02 0.03", "Mo -1.51 2.02 0.03", "Se 1.54 -1.71 1.43", "Se -1.54 -1.71 1.43", "Se 1.73 -1.84 -1.76", "Se -1.73 -1.84 -1.76", "Se 0.00 0.84 -1.64", "Mo -1.69 -3.71 -0.10", "Mo 1.69 -3.71 -0.10", "Se -1.62 3.91 1.68", "Se 1.62 3.91 1.68", "Se 3.20 1.06 1.64", "Se -3.20 1.05 1.64", "Mo 3.34 -0.82 -0.05", "Mo -3.34 -0.82 -0.05", "Se 0.00 -4.65 -1.73", "Mo 0.00 4.86 0.01", "Se 0.00 -4.59 1.55"], "next_states_found": [{"higher_by_eV": {"HSE06": 0.0}, "net_spin_μB": 2, "structure": "One Ni lies 0.23 Å along the normal and 0.51 Å sideways from a site of Mo, with 5 Se at 2.31 (×2), 2.34 (×2) and 2.61 Å and 2 Mo at 2.90 Å. One O lies 0.55 Å inwards and 0.33 Å sideways from a site of Se, with 2 Mo at 1.95 Å. The two sites are 2.52 Å apart. The Ni and the O are 3.07 Å apart."}, {"higher_by_eV": {"HSE06": 0.17}, "net_spin_μB": 0, "structure": "One Ni lies 0.24 Å along the normal and 0.54 Å sideways from a site of Mo, with 5 Se at 2.31 (×2), 2.34 (×2) and 2.58 Å and 3 Mo at 2.86, 2.92 and 3.26 Å. One O lies 0.56 Å inwards and 0.32 Å sideways from a site of Se, with 2 Mo at 1.89 and 2.00 Å. The two sites are 2.52 Å apart. The Ni and the O are 3.07 Å apart."}]}, {"charge": -1, "method": "HSE06", "net_spin_μB": 1, "structure": "One Ni lies 0.65 Å sideways from a site of Mo, with 4 Se at 2.29 Å and 2 Mo at 2.81 Å. From it, that site's other neighbours are 1 Se at 3.42 Å. One O lies 0.73 Å inwards and 0.30 Å sideways from a site of Se, with 2 Mo at 1.93 Å. The two sites are 2.52 Å apart. The Ni and the O are 2.98 Å apart.", "largest_moments_μB": ["Mo 0.54", "Mo 0.53", "Ni -0.36", "Mo 0.35", "Mo 0.34", "Mo -0.23", "Mo -0.23"], "Bader_charges_e": ["Ni +0.39", "O -1.04"], "one_electron_levels_in_the_gap_eV": {"HSE06": ["0.02: up, filled, 53% on Se, 40% on Mo, 5% on O", "0.39: up, filled, 62% on Mo, 33% on Se", "0.47: up, filled, 58% on Mo, 36% on Se", "1.62: up, empty, 50% on Mo, 24% on Ni, 24% on Se", "1.75: up, empty, 74% on Mo, 24% on Se", "0.01: down, filled, 49% on Mo, 45% on Se", "0.50: down, filled, 47% on Mo, 43% on Se, 10% on Ni", "1.47: down, empty, 67% on Mo, 28% on Se", "1.78: down, empty, 68% on Mo, 26% on Se"], "r²SCAN+rVV10 with spin–orbit coupling": ["0.45: filled", "0.53: filled", "0.58: filled", "0.99 (×2): empty", "1.13: empty", "1.39 (×2): empty"]}, "charge_correction_eV": 0.74, "nearest_atoms": ["Ni 0.00 -1.42 -0.05", "O 0.00 1.42 0.85", "Mo 1.49 2.16 -0.13", "Mo -1.49 2.16 -0.14", "Se 1.63 -1.74 -1.63", "Se -1.63 -1.74 -1.63", "Se 1.61 -1.70 1.57", "Se -1.61 -1.70 1.57", "Mo 1.68 -3.68 -0.01", "Mo -1.68 -3.68 -0.01", "Se 0.00 1.37 -2.01", "Se -1.60 3.98 1.58", "Se 1.60 3.99 1.58", "Se 3.12 1.15 1.56", "Se -3.12 1.15 1.56", "Mo -3.32 -0.80 -0.03", "Mo 3.32 -0.80 -0.03", "Se 0.00 -4.60 -1.65", "Se 0.00 -4.58 1.64", "Mo 0.00 4.97 -0.08"], "next_states_found": [{"higher_by_eV": {"HSE06": 0.03}, "net_spin_μB": 3, "structure": "One Ni lies 0.18 Å along the normal and 0.53 Å sideways from a site of Mo, with 5 Se at 2.30 (×2), 2.32 (×2) and 2.84 Å and 2 Mo at 2.91 Å. One O lies 0.59 Å inwards and 0.35 Å sideways from a site of Se, with 2 Mo at 1.95 Å. The two sites are 2.52 Å apart. The Ni and the O are 3.06 Å apart."}, {"higher_by_eV": {"HSE06": 0.05}, "net_spin_μB": 1, "structure": "One Ni lies 0.23 Å along the normal and 0.57 Å sideways from a site of Mo, with 5 Se at 2.31 (×2), 2.33 (×2) and 2.62 Å and 2 Mo at 2.87 Å. One O lies 0.57 Å inwards and 0.32 Å sideways from a site of Se, with 2 Mo at 1.93 and 1.95 Å. The two sites are 2.51 Å apart. The Ni and the O are 3.09 Å apart. Its moments are opposed (a broken-symmetry state), so this isn't a true gap between multiplets."}]}, {"charge": -2, "method": "HSE06", "net_spin_μB": 0, "structure": "One Ni lies 0.70 Å sideways from a site of Mo, with 4 Se at 2.29 Å and 2 Mo at 2.79 Å. From it, that site's other neighbours are 1 Se at 3.41 Å. One O lies 0.76 Å inwards and 0.26 Å sideways from a site of Se, with 2 Mo at 1.92 Å. The two sites are 2.52 Å apart. The Ni and the O are 2.99 Å apart.", "largest_moments_μB": ["Mo -0.65", "Mo -0.62", "Ni 0.40", "Mo 0.35", "Mo 0.30", "Mo 0.21", "Mo 0.20"], "Bader_charges_e": ["Ni +0.41", "O -1.03"], "one_electron_levels_in_the_gap_eV": {"HSE06": ["0.11: up, filled, 50% on Se, 40% on Mo, 8% on O", "0.65: up, filled, 46% on Mo, 43% on Se, 10% on Ni", "0.68: up, filled, 67% on Mo, 28% on Se", "1.75: up, empty, 65% on Mo, 26% on Se, 7% on O", "0.11: down, filled, 63% on Se, 30% on Mo, 6% on O", "0.51: down, filled, 60% on Mo, 35% on Se", "0.70: down, filled, 61% on Mo, 34% on Se", "1.81: down, empty, 49% on Mo, 25% on Ni, 25% on Se"], "r²SCAN+rVV10 with spin–orbit coupling": ["0.12 (×2): filled", "0.60: filled", "0.67 (×2): filled", "0.72: filled", "1.24 (×2): empty"]}, "charge_correction_eV": 2.94, "nearest_atoms": ["Ni 0.00 -1.43 -0.04", "O 0.00 1.43 0.82", "Mo 1.48 2.20 -0.13", "Mo -1.50 2.19 -0.13", "Se -1.63 -1.70 -1.62", "Se 1.64 -1.70 -1.62", "Se -1.62 -1.66 1.57", "Se 1.62 -1.66 1.57", "Mo 1.70 -3.64 -0.01", "Mo -1.70 -3.64 -0.01", "Se 0.00 1.37 -1.99", "Se 3.12 1.19 1.57", "Se -3.13 1.19 1.57", "Se -1.61 4.02 1.59", "Se 1.60 4.03 1.59", "Mo -3.35 -0.74 -0.03", "Mo 3.35 -0.75 -0.03", "Se 0.00 -4.55 -1.64", "Se 0.00 -4.53 1.63", "Mo 0.00 5.02 -0.08"], "next_states_found": [{"higher_by_eV": {"HSE06": 0.06}, "net_spin_μB": 2, "structure": "One Ni lies 0.06 Å along the normal and 0.68 Å sideways from a site of Mo, with 4 Se at 2.29 Å and 2 Mo at 2.82 Å. From it, that site's other neighbours are 1 Se at 3.22 Å. One O lies 0.70 Å inwards and 0.28 Å sideways from a site of Se, with 2 Mo at 1.93 Å. The two sites are 2.52 Å apart. The Ni and the O are 3.01 Å apart."}, {"higher_by_eV": {"HSE06": 0.13}, "net_spin_μB": 4, "structure": "One Ni lies 0.34 Å along the normal and 0.32 Å sideways from a site of Mo, with 5 Se at 2.39 (×2), 2.51 (×2) and 2.53 Å and 2 Mo at 3.07 Å. One O lies 0.58 Å inwards and 0.35 Å sideways from a site of Se, with 2 Mo at 1.94 Å. The two sites are 2.52 Å apart. The Ni and the O are 2.95 Å apart."}]}], "lowest_neutral_shapes_of_the_search": [{"method": "r²SCAN+rVV10, roughly, in the small cell", "above_the_lowest_eV": 0.0, "net_spin_μB": 2, "structure": "One Ni lies 0.25 Å along the normal and 0.51 Å sideways from a site of Mo, with 5 Se at 2.31 (×2), 2.35 (×2) and 2.57 Å and 2 Mo at 2.92 Å. One O lies 0.54 Å inwards and 0.34 Å sideways from a site of Se, with 2 Mo at 1.95 and 1.97 Å. The two sites are 2.53 Å apart. The Ni and the O are 3.10 Å apart."}, {"method": "r²SCAN+rVV10, roughly, in the small cell", "above_the_lowest_eV": 0.27, "net_spin_μB": 0, "structure": "One Ni lies 0.36 Å along the normal and 0.64 Å sideways from a site of Mo, with 1 O at 1.98 Å, 4 Se at 2.30, 2.34 (×2) and 2.50 Å and 3 Mo at 2.70, 2.94 and 3.11 Å. From it, that site's other neighbours are 1 Se at 3.49 Å. One O lies 0.82 Å inwards and 0.11 Å sideways from a site of Se, with 1 Ni at 1.98 Å and 2 Mo at 2.00 and 2.02 Å. The two sites are 2.53 Å apart. The Ni and the O are 1.98 Å apart."}, {"method": "r²SCAN+rVV10, roughly, in the small cell", "above_the_lowest_eV": 0.48, "net_spin_μB": 4, "structure": "One Ni lies 0.08 Å along the normal and 0.26 Å sideways from a site of Mo, with 1 O at 2.05 Å, 5 Se at 2.49, 2.52, 2.55 (×2) and 2.59 Å and 3 Mo at 2.95, 3.13 and 3.19 Å. One O lies 0.71 Å inwards and 0.11 Å sideways from a site of Se, with 2 Mo at 1.99 and 2.03 Å and 1 Ni at 2.05 Å. The two sites are 2.53 Å apart. The Ni and the O are 2.06 Å apart."}, {"method": "r²SCAN+rVV10, roughly, in the small cell", "above_the_lowest_eV": 0.52, "net_spin_μB": 2, "structure": "One Ni lies 0.10 Å along the normal and 0.51 Å sideways from a site of Mo, with 1 O at 1.98 Å, 5 Se at 2.33, 2.38, 2.40 and 2.73 (×2) Å and 3 Mo at 2.76, 3.00 and 3.14 Å. One O lies 0.70 Å inwards and 0.14 Å sideways from a site of Se, with 1 Ni at 1.98 Å and 2 Mo at 2.00 and 2.05 Å. The two sites are 2.53 Å apart. The Ni and the O are 1.97 Å apart."}], "run_times": ["r²SCAN+rVV10 single point in our DFT code (48 atoms): 16 s on 4 vCPUs (AMD EPYC).", "r²SCAN+rVV10 rough relaxations of the search, up to eight in turn, in our DFT code, 23 runs (48 atoms): 200 to 2,435 s each on 4 vCPUs (AMD EPYC 9755).", "relaxations with a learned potential, and not DFT (48 atoms): 3 s on one shared H100.", "r²SCAN+rVV10 single point in our DFT code, 7 runs (108 atoms): 47 to 261 s each on 16 vCPUs (AMD EPYC, AMD EPYC 9755).", "r²SCAN+rVV10 relaxation in our DFT code, 23 runs (108 atoms): 153 to 765 s each on 16 vCPUs (AMD EPYC 9755, Intel Xeon 6975P-C).", "HSE06 single point in our DFT code (108 atoms): 20 s on one H200.", "HSE06 relaxation in our DFT code, 27 runs (108 atoms): 17 to 71 s each on one H100.", "HSE06 search for a lower electronic state in our DFT code, 6 runs (108 atoms): 104 to 217 s each on one H100.", "r²SCAN+rVV10 search for a lower electronic state in our DFT code, 8 runs (108 atoms): 1,008 to 2,755 s each on 16 vCPUs (AMD EPYC 9755).", "screened hybrid single point in our DFT code (108 atoms): 43 s on one H200.", "screened hybrid single point with a search for a lower electronic state in our DFT code, 5 runs (108 atoms): 57 to 211 s each on one H100.", "rev-vdW-DF2 single point in our DFT code (108 atoms): 37 s on 16 vCPUs (AMD EPYC).", "rev-vdW-DF2 relaxation with a search for a lower electronic state in our DFT code, 5 runs (108 atoms): 217 to 1,331 s each on 16 vCPUs (AMD EPYC 9755).", "r²SCAN+rVV10 spin–orbit single point in our DFT code (108 atoms): 20 s on one H200.", "r²SCAN+rVV10 spin–orbit single point with a search for a lower electronic state in our DFT code, 5 runs (108 atoms): 34 to 96 s each on one H100."]}